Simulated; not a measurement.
{"formula": "YPTe", "space_group": "Pnma", "property": "plasma frequency and Fermi velocity", "method": {"name": "r²SCAN", "program": "The DFT code and BoltzTraP2 26.3.1", "known_error": "In our tests on 28 metals, its plasma frequencies missed the measured ones by 13% in the median and were mostly too high, most of all in the magnets Fe and FeSn, at 1.7 and 2.6 times the measured."}, "notes": ["BoltzTraP2 interpolated the bands from 15861 irreducible k-points. The sums over the Fermi surface are at 300 K, without spin–orbit coupling. The plasma frequency is Drude's, unscreened. All electrons are taken to have one mean free path λ, which isn't calculated. Correlations that make electrons heavier are left out."], "caution": "Some of these results are doubtful; see the notes after them.", "values": {"plasma_frequency_eV": 0.36, "rms_fermi_velocity_1e5_m_per_s": 2.87, "resistivity_times_mean_free_path_1e-16_ohm_m2": null, "lowest_plasma_frequency_eV": 0.3, "highest_plasma_frequency_eV": 0.4, "resistivity_times_mean_free_path_along_best_axis_1e-16_ohm_m2": null, "resistivity_times_mean_free_path_along_worst_axis_1e-16_ohm_m2": null}, "structure": {"cell": {"a": 7.472, "b": 3.945, "c": 9.866}, "sites": [["Y", "4c", 0.2349, 0.25, 0.1572], ["P", "4c", 0.0841, 0.25, 0.4637], ["Te", "4c", 0.0862, 0.25, 0.8529]], "relaxed_in": "r²SCAN", "starting_structure": "a calculated one from the Alexandria database"}, "ground_state": {"method": "r²SCAN", "program": "dft", "energy_above_hull_meV_per_atom": 65, "magnetic_order": "none"}, "notes_on_the_results": {"notes": ["The plasma frequency is 0.40 eV along c, 0.37 along a and 0.30 along b, with a root mean square of 0.36. On their own k-mesh, these sums have 0.014 states per eV and atom at the Fermi level.", "The resistivity times λ is 1100 × 10⁻¹⁶ Ω m² along c, 1100 along a and 1600 along b, with a harmonic mean of 1200. A product of over 999 isn't given as a value, since it is only rough, and the k-mesh's noise can make it far too low.", "These figures aren't quite converged: between the two densest k-meshes that were used, the lowest, the middle and the highest plasma frequency differ by 0.00, 0.01 and 0.02 eV, and their root mean square by 4%.", "In this method it has few carriers, whose number rests on a slight overlap of the bands, so these figures are only rough.", "The remaining notes are on the crystal's structure and ground state.", "The ground state's bands, in r²SCAN, touch or overlap only slightly, and that functional can close a real gap."]}, "run_times": {"this_property": ["r²SCAN single point with band energies, 26 runs (12 atoms, 96 k-points): from 9 s (bands at 60 k-points) to 72 s (bands at 1,586 k-points) on 16 vCPUs (AMD EPYC), summing to 15 min.", "BoltzTraP2, band interpolation and Boltzmann transport, 5 runs (12 atoms, 4 bands): from 2 s (60 irreducible k-points) to 23 s (2,142 irreducible k-points) on 4 vCPUs (AMD EPYC), summing to 33 s.", "BoltzTraP2, band interpolation and Boltzmann transport, 2 runs (12 atoms, 4 bands): 3.1 min (5,850 irreducible k-points) and 12 min (15,861 irreducible k-points) on 32 vCPUs.", "Together these used 12 vCPU-hours."]}}